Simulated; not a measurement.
{"formula": "Cs3Sr2Br5Cl2", "space_group": "I4/mmm", "property": "band gap", "method": {"name": "HSE06, without phonons or spin–orbit coupling, but for the values that name the coupling", "program": "dft"}, "notes": ["Coordinates of k are in the reciprocal axes of the conventional cell."], "values": {"band_gap_eV": 5.54, "gap_type": "indirect", "valence_top_at": "zone-boundary point k = (0.5, 0.5, 0)", "conduction_bottom_at": "Γ", "least_direct_gap_eV": 5.73, "least_direct_gap_at": "Γ", "band_gap_with_spin_orbit_eV": 5.45}, "structure": {"cell": {"a": 5.896, "c": 28.762}, "sites": [["Cs", "2a", 0, 0, 0], ["Cs", "4e", 0, 0, 0.1827], ["Sr", "4e", 0, 0, 0.3958], ["Br", "2b", 0, 0, 0.5], ["Br", "8g", 0, 0.5, 0.0978], ["Cl", "4e", 0, 0, 0.2987]], "relaxed_in": "r²SCAN+rVV10", "starting_structure": "a calculated one from the Alexandria database"}, "ground_state": {"method": "r²SCAN+rVV10", "program": "dft", "energy_above_hull_meV_per_atom": 73, "band_gap_eV": 4.92, "magnetic_order": "none"}, "notes_on_the_results": {"notes": ["The gap with spin–orbit coupling is HSE06's, less the 0.09 eV that the coupling takes from the gap in r²SCAN on this structure."], "on_the_method": {"known_error": "In our tests on ten ionic halides to which it gave 4 to 6 eV, HSE06 was 1.1 to 2.6 eV narrower than the measured band gap."}}, "run_times": {"this_property": ["HSE06 single point with band energies (12 atoms, 25 k-points, bands at 4 k-points): 10 s on 16 vCPUs (AMD EPYC).", "r²SCAN single point, 2 runs (12 atoms): 8 s (25 k-points) and 14 s (100 k-points) on 4 vCPUs (Intel Xeon).", "r²SCAN single point with band energies, 2 runs (12 atoms, 25 k-points): 10 s (bands at 11 k-points) and 17 s (bands at 26 k-points) on 4 vCPUs (Intel Xeon).", "r²SCAN+SOC single point with band energies (12 atoms, 25 k-points, with a search for the band edges over many further k-points): 7 s on 16 vCPUs (AMD EPYC).", "Together these used 7.8 vCPU-minutes.", "Of these, the runs added for a study of the band edges with spin–orbit coupling (methods run: r²SCAN, r²SCAN+SOC) used 5.1 vCPU-minutes.", "A calculation may also rest on runs that weren't added for it."]}}